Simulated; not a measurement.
{"formula": "Y5Ni", "space_group": "C2/m", "property": "magnetic ground state among collinear orders", "method": {"name": "r²SCAN", "program": "dft", "known_error": "On metals with no moment on V to Ni or in an f shell in our tests, it told rightly whether a magnet has a net moment or is an antiferromagnet in 4 of 7, gave moments to 7 of 18 that have no magnetic order, and made weak magnets' moments several times too large. Its competing phases and elements may have used any of our builds. Put on one zero, their energies agreed within 0.13 meV per atom in nine of ten, but about one magnetic run in fifty ended in another state."}, "notes": ["The moments are spins alone, and a site's is that within a sphere whose radius is about 0.4 of its atom's shortest bond.", "A label such as Y1 counts that element's sites, in the structure's order.", "Plain r²SCAN's moments in the antiferromagnetic metals that we tested were about right where the measured ones are large, but 1 to 2 μB too high where those are about 2 μB or less. Plain r²SCAN also gives moments, small or large, to many metals that have no magnetic order."], "caution": "Some of these results are doubtful; see the notes after them.", "structure": {"cell": {"a": 12.181, "b": 3.58, "c": 8.573, "beta": 112.38}, "sites": [["Y", "2a", 0, 0, 0], ["Y", "4i", 0.3304, 0, 0.2105], ["Y", "4i", 0.3735, 0, 0.6206], ["Ni", "2c", 0, 0, 0.5]], "relaxed_in": "r²SCAN", "starting_structure": "a calculated one from the Alexandria database"}, "values": {"magnetic_order": "antiferromagnetic", "kind_of_order_is_decided_in_this_method": false, "net_moment_μB_per_formula_unit": 0.0, "site_moments_μB": {"Y1": [0.44, -0.44], "Y2": [0.07, -0.07], "Y3": [0.06, -0.06], "Ni": [0.24, -0.24]}, "list_of_orders": [{"order": "parallel spins (0.1 μB on Ni) with other moments on Y", "energy_meV_per_magnetic_atom": -6.3}, {"order": "the ground state's order (spins opposed in all of the Ni–Y1 pairs at 6.24 Å and all of the Y1–Y1 pairs at 6.35 Å)", "energy_meV_per_magnetic_atom": -6.1}, {"order": "parallel spins (0.1 μB on Ni)", "energy_meV_per_magnetic_atom": 0}]}, "ground_state": {"method": "r²SCAN", "program": "dft", "energy_above_hull_meV_per_atom": 90}, "notes_on_the_results": {"notes": ["By their coarse meshes of k-points, the list's energies can be several meV off.", "The magnetic order is undecided, since the lowest states are too close to rank with confidence. One of them has a net moment of 0.9 μB per formula unit, and the values are for another. Spins are parallel out to 5.58 Å, and opposed in all of the Ni–Y1 pairs at 6.23 Å and in all of the Ni–Ni pairs at 6.35 Å. The spins form alternating (100) layers, 5.6 Å apart. DFT often gives a metal weak moments that the real one lacks, so this one's may not be real.", "This is the lowest state found from 14 collinear starts. The list's distances and energies, per magnetic atom, are from rougher runs with fewer k-points, on the structure relaxed from parallel spins. With the two compared states relaxed and with the full k-points, this state lies 1.0 meV per magnetic atom below parallel spins. The list leaves out further states, from +2.5 up. The atoms that count as magnetic here are 1/5 of the Y and all of the Ni."]}}